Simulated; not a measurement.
{"formula": "Na2MgSi5O12", "space_group": "P2/c", "property": "electronic permittivity and Born charges", "method": {"name": "HSE06 perturbation theory, with the ions held, on the structure from r²SCAN", "program": "dft", "known_error": "In our tests of HSE06 on 19 crystals without moments, the electronic permittivity was typically 2% from the measured one, and at worst 35% too low."}, "notes": ["The indices and the reflectance, at normal incidence, hold well below the gap and above the vibrations, and the polarisability is by Clausius and Mossotti's relation. A single permittivity is a mean over directions, and the single index and the reflectance follow from the mean electronic permittivity. The principal indices are listed lowest first, and the birefringence is their spread.", "Tensors have x along a and y in the plane of a and b, and a Born tensor is that of the atom at its site's listed position, with a row for each direction of the field. An element's sites are numbered in the structure's order.", "The structure's stability wasn't tested in HSE06.", "The remaining notes are on the crystal's structure and ground state.", "The gap in r²SCAN is typically 20 to 30% too narrow, by our tests."], "structure": {"cell": {"a": 5.272, "b": 8.629, "c": 9.236, "beta": 104.62}, "sites": [["Na", "2e", 0, 0.052, 0.25], ["Na", "2f", 0.5, 0.4571, 0.25], ["Mg", "2e", 0, 0.6553, 0.25], ["Si", "2f", 0.5, 0.8469, 0.25], ["Si", "4g", 0.1989, 0.3351, 0.4628], ["Si", "4g", 0.3182, 0.1515, 0.0448], ["O", "4g", 0.0854, 0.2472, 0.0924], ["O", "4g", 0.1929, 0.4942, 0.9018], ["O", "4g", 0.2606, 0.1558, 0.8621], ["O", "4g", 0.3004, 0.307, 0.6439], ["O", "4g", 0.3168, 0.0151, 0.6243], ["O", "4g", 0.3994, 0.2336, 0.3872]], "relaxed_in": "r²SCAN", "starting_structure": "a measured one from the Crystallography Open Database"}, "values": {"electronic_permittivity": 2.68, "refractive_index": 1.64, "principal_refractive_indices": [1.632, 1.637, 1.646], "birefringence": 0.014, "reflectance_below_the_gap": 0.059, "electronic_polarisability_Å3_per_formula_unit": 17.5, "electronic_permittivity_tensor": [[2.69, 0, -0.02], [0, 2.68, 0], [-0.02, 0, 2.68]], "born_charges_e": [{"site": "Na1", "mean": 1.08, "tensor": [[1.13, 0, 0.02], [0, 1.03, 0], [0.02, 0, 1.09]]}, {"site": "Na2", "mean": 1.12, "tensor": [[1.08, 0, -0.02], [0, 1.15, 0], [-0.03, 0, 1.15]]}, {"site": "Mg", "mean": 2.15, "tensor": [[2.1, 0, 0.03], [0, 2.17, 0], [0.05, 0, 2.18]]}, {"site": "Si1", "mean": 4.02, "tensor": [[3.65, 0, -0.03], [0, 3.98, 0], [-0.05, 0, 4.42]]}, {"site": "Si2", "mean": 3.28, "tensor": [[3.53, -0.11, 0.05], [-0.07, 3.32, -0.17], [-0.02, -0.25, 2.99]]}, {"site": "Si3", "mean": 3.32, "tensor": [[3.53, -0.19, -0.21], [-0.04, 3.26, -0.13], [-0.13, -0.41, 3.18]]}, {"site": "O1", "mean": -1.83, "tensor": [[-2.52, 0.8, -0.01], [0.7, -1.65, 0.04], [-0.06, 0.07, -1.33]]}, {"site": "O2", "mean": -1.71, "tensor": [[-1.48, -0.07, 0.01], [-0.07, -2.13, -0.35], [0, -0.36, -1.53]]}, {"site": "O3", "mean": -1.81, "tensor": [[-1.82, 0.1, 0.38], [0.16, -1.36, -0.01], [0.34, 0.13, -2.26]]}, {"site": "O4", "mean": -1.84, "tensor": [[-1.58, 0.33, -0.2], [0.3, -1.66, 0.35], [-0.12, 0.44, -2.27]]}, {"site": "O5", "mean": -1.83, "tensor": [[-1.41, -0.17, -0.07], [-0.13, -2.31, -0.65], [-0.06, -0.68, -1.78]]}, {"site": "O6", "mean": -1.76, "tensor": [[-2.23, 0.68, 0.05], [0.63, -1.63, -0.01], [0.06, -0.07, -1.43]]}]}, "ground_state": {"method": "r²SCAN", "program": "dft", "energy_above_hull_meV_per_atom": 13, "magnetic_order": "none"}, "run_times": {"this_property": ["HSE06 single point (40 atoms, 6 k-points): 16 s on 16 vCPUs (Intel Xeon).", "HSE06 DFPT permittivity and Born charges with their ground state (40 atoms, 6 k-points, further k-points of its own for the field's response): 2.6 min on 16 vCPUs (Intel Xeon).", "Together these used 46 vCPU-minutes."]}}